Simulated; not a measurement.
{"property": "capture of carriers at a defect's level", "host": "β-Ga₂O₃", "formula": "Ga2O3", "space_group": "C2/m", "defect": "Mg on a site of Ga next to a vacancy of Ga", "symbol": "Mg_Ga–v_Ga", "level": "(+1/0)", "lies_on": "site 1 of Ga's 2 kinds (4 O at a mean 1.84 Å in the crystal) and site 1 of Ga's 2 kinds (4 O at a mean 1.84 Å in the crystal)", "method": "Every value is calculated by DFT, and not measured, in our plane-wave PAW DFT code. Each is under its method's name: the screened hybrid HSE06; DD-r²SCAN, which is r²SCAN with a share of 1/ε∞ = 0.265 of unscreened exact exchange; the middle-range hybrid HISS; or plain r²SCAN, whose gap is too narrow. The cell has 170 sites, on r²SCAN's lattice, with one mean-value k-point and smooth cutoffs centred on 510 eV (HSE06 and HISS) and 540 eV (DD-r²SCAN and r²SCAN). Each charge's start came from a search of many sites, shapes and spins in r²SCAN and HSE06, on an earlier build, or from further HSE06 relaxations that bettered it. HSE06 relaxed those starts. To find two states that a downhill path joins, one charge's structure is then given the other charge and relaxed. Each method relaxed both states at those spins, and followed each along the line through the minima, with closed shells kept unpolarised. Lower electronic states were searched for at both minima's structures, and not at the other points. The points take a looser SCF tolerance than the default, which moved a test's energy by under 0.2 meV. Where the carrier leaves its orbital on the defect, the difference of the two curves is extended as a straight line. Levels have Kumagai and Oba's correction (Phys. Rev. B 89, 195205), and count from that method's own band edges. The ions beyond the cell are added, as a second vibration that a point charge displaces, to the relaxation energies, Huang–Rhys factors, light, barriers and cross-sections. Cross-sections follow Alkauskas, Yan and Van de Walle (Phys. Rev. B 90, 075202), on each method's anharmonic curves. All take HSE06's electron–phonon coupling with the bands within 26 meV of the edge, uncorrected for the cell's charge, and a point charge's Sommerfeld factor at HSE06's harmonic mean mass. That analysis is by our own code. There is no spin–orbit coupling, dispersion term, vibrational entropy or narrowing of the gap by vibrations.", "lab_check": {"result": "This kind missed most of the marks that were set before it was compared with measurements. Only its levels passed. The figures are HSE06's, mostly for Si, Ge and GaN, and no gate oxide or silicon nitride was checked.", "levels": "Passed in HSE06 and DD-r²SCAN, and missed in the other two. 55 of 57 were found, and missed by 0.13 eV on average (10% of the gap), and by up to 0.67. DD-r²SCAN's missed by 0.13, HISS's by 0.18 and r²SCAN's by 0.28. Differences within a host missed by 0.14 eV, which is 90% of their mean size, though those over 0.2 eV had the right sign in 93% of pairs. The only three in oxides (Ga₂O₃ and ZnO) were all about 0.4 eV too shallow (34 to 71% of their depth). HSE06's gaps of GaN and AlN are 8% too narrow, and the other hybrids' 5 to 16% too wide. Oxides' gaps may be further off.", "relaxation_energies": "Missed. 20 were too large by 0.17 eV on average (53% of the measured mean), as an offset and not a factor, and the other hybrids' were larger still. In GaN about 0.07 eV of that comes from how the measured ones are defined. Changes within a host were good to 28%, and those over 0.1 eV had the right sign in 96% of pairs. Ten phonon energies were 37% too low, largely as they leave out the ions beyond the cell.", "light": "Missed. All 16 energies were too low, by 0.45 eV on average (17%; DD-r²SCAN's missed by 12% and HISS's by 11%) and by up to 1.3 in ZnO, though changes over 0.2 eV within a host all had the right sign. Ten widths in GaN were within 11% on average, but their order was unreliable.", "cross_sections": "Missed badly. 30 of 44 got a value. The 16 that release under three times their relaxation energy were off by a median factor of 10, and by up to 10⁵. The other 14 were off by a median factor of about 6,000, and by up to 10¹⁰ or more, nearly all too low, as were all 7 at attractive centres.", "barriers": "Missed. The cross-sections' own had a value for only 11, which missed by 0.02 eV on average, or as much as their size. Of the 16 classical barriers on the curves, 8 were under 0.1 eV, and the rest were 0.12 to 2.3 eV. So a high barrier or a small cross-section here doesn't show that the real capture is slow."}, "known_error": "A random sample, of 69 levels of 25 defects, was repeated in HSE06 in a cell about twice as large, at one k-point. In gaps over 2 eV the levels moved by 0.3% of the gap on average, the relaxation energies by 1.5% of their mean and the barriers by 5% of theirs. In narrower gaps those were 1.3%, 7% and 27%, the last mostly in a few cases. Cross-sections typically moved under twofold, but at worst by over 10⁵ (in Ge). By the later, fuller set of those repeats, about one in nine distances between the minima, and one in seven Huang–Rhys factors, moved by 10% or more. Searching 26 crossings in all coordinates changed their barriers by about 20% of their mean, and lowered 5 by over 0.1 eV. In a small cell, VASP's HSE06 repeated 172 sums of the two relaxation energies to 0.3% of their mean in the wider gaps, and to 0.5% in the narrower. In one more it ended in another electronic state, and was 55% higher. A barrier that rests on an extended curve is rough. Searching 61 defects again, with three times the random moves, found a lower state at 7 of their 183 stable charges (4%).", "definitions": "Q is the mass-weighted distance along the straight line from the higher charge's minimum (x = 0) to the lower's (x = 1). A charge's relaxation energy is its energy at the other's structure above its own minimum. Its phonon energy is from the cell's curvature along Q about that minimum, and its Huang–Rhys factor counts the phonons in its relaxation. A barrier on the curves is the least classical energy at which the two states meet, with the carrier at its band's edge. Tunnelling or a crossing off the line can make a real activation energy far lower, and a repulsive centre's field adds to it. Marcus's is (released − λ)²/4λ, for the mean relaxation energy λ, where the two are within twofold. A capture is inverted if it releases more than the final charge's relaxation energy. Light's energies are vertical ones, between the level and that band's edge. They're given where they lie in the gap and both charges keep the carrier on the defect, and don't show that it glows. A width is at half height, for a Gaussian. It takes one vibration along the line for all those in the cell, and so is narrower than they would give wherever soft and stiff ones both take part. A cross-section is for direct capture by many phonons alone, into one final structure, and is the coefficient over √(3kT/m), with the density-of-states mass. It leaves out capture through excited or hydrogen-like states, other vibrations, Auger capture and light, so a real one can be far larger. The carrier is taken to be in its band, though many oxides trap holes by themselves. A host's atom between the sites, with an empty site beside it, has sometimes just swung aside by about 1 Å, with its bonds whole. A small v is a vacancy.", "notes_with_values_in_HSE06_unless_they_name_another_method": ["In this host HSE06 traps a hole with no defect, about 0.24 eV from its band's edge. So a defect binds one only by as much as its level is deeper than that.", "Some of these results are doubtful; see the notes after them."], "band_gap_eV": {"HSE06": 4.21, "DD-r²SCAN": 5.54, "HISS": 5.39, "r²SCAN": 3.02}, "level_above_valence_band_eV": {"HSE06": 1.69, "DD-r²SCAN": 2.14, "HISS": 2.28, "r²SCAN": 0.56}, "distance_between_the_minima_u½Å": {"HSE06": 3.77, "DD-r²SCAN": 4.16, "HISS": 4.28, "r²SCAN": 3.63}, "longest_move_of_an_atom_Å": {"HSE06": 0.56, "DD-r²SCAN": 0.64, "HISS": 0.65, "r²SCAN": 0.53}, "part_of_each_relaxation_energy_from_ions_beyond_the_cell_eV": 0.3, "states": [{"charge": 1, "net_spin_μB": 1, "structure_in_HSE06": "One Mg lies on a 4-fold site of Ga, with 4 O at 1.89 to 2.02 Å. A 4-fold site of Ga is empty, 3.52 Å from the Mg. Of the host's other atoms, these have drawn together: O–O from 2.81 to 1.45 Å and O–O from 2.81 to 1.45 Å.", "relaxation_is_a_rough_one_from_an_extended_curve_in": "r²SCAN", "relaxation_energy_eV": {"HSE06": 1.87, "DD-r²SCAN": 1.71, "HISS": 2.58, "r²SCAN": 3.6}, "phonon_energy_meV": {"HSE06": 90, "HISS": 100, "r²SCAN": 80}, "Huang_Rhys_factor": {"HSE06": 21.0, "HISS": 27.0, "r²SCAN": 45.0}}, {"charge": 0, "net_spin_μB": 2, "structure_in_HSE06": "One Mg lies on a 4-fold site of Ga, with 4 O at 1.91 to 2.05 Å. A 4-fold site of Ga is empty, 3.52 Å from the Mg. Of the host's other atoms, these have drawn together: O–O from 2.81 to 1.45 Å.", "relaxation_is_a_rough_one_from_an_extended_curve_in": "HSE06, HISS and r²SCAN", "relaxation_energy_eV": {"HSE06": 4.07, "HISS": 4.68, "r²SCAN": 3.61}, "phonon_energy_meV": {"HSE06": 30, "HISS": 30, "r²SCAN": 31}, "Huang_Rhys_factor": {"HSE06": 130.0, "HISS": 150.0, "r²SCAN": 110.0}}], "electron_capture": {"reaction": "Mg_Ga–v_Ga(+1) + e⁻ → Mg_Ga–v_Ga(0)", "centre": "attractive", "energy_released_eV": {"HSE06": 2.52, "DD-r²SCAN": 3.4, "HISS": 3.11, "r²SCAN": 2.47}, "barrier_rests_on_an_extended_curve_in": "HSE06, HISS and r²SCAN", "barrier_on_the_curves_eV": {"HSE06": "0.1 to 0.2, by where the extension begins"}, "Marcus's_barrier_eV": {"HISS": 0.02, "r²SCAN": 0.09}, "absorbed_light_that_frees_the_carrier_eV": {"DD-r²SCAN": 5.11}, "no_cross_section": "No usable electron–phonon coupling was obtained."}, "hole_capture": {"reaction": "Mg_Ga–v_Ga(0) + h⁺ → Mg_Ga–v_Ga(+1)", "centre": "neutral", "energy_released_eV": {"HSE06": 1.69, "DD-r²SCAN": 2.14, "HISS": 2.28, "r²SCAN": 0.56}, "barrier_rests_on_an_extended_curve_in": "HSE06, HISS and r²SCAN", "barrier_on_the_curves_eV": {"HSE06": "0.2 to 0.4, by where the extension begins"}, "Marcus's_barrier_eV": {"HISS": 0.13, "r²SCAN": 0.65}, "emitted_light_eV": {"DD-r²SCAN": 0.43}, "no_cross_section": "No usable electron–phonon coupling was obtained."}, "agreement_between_methods": {"the_level_lies": {"in the gap's lower half": "HSE06, DD-r²SCAN, HISS and r²SCAN"}, "the_lower_barrier_on_the_curves_is": {"the electron's": "HISS and r²SCAN"}, "the_electron's_capture_is": {"not inverted": "HSE06, HISS and r²SCAN"}, "the_hole's_capture_is": {"not inverted": "HSE06, HISS and r²SCAN"}, "range_of_λ_among_the_hybrids_as_percent_of_its_mean": 20}, "atoms_in_HSE06": {"orbital_that_takes_the_carrier": "By Löwdin's projections at x = 0.4 and one k-point, which can make like atoms differ, it has 48% on O7 (mostly p) and 39% on O5 (mostly p), and 1% on the half of the atoms that is furthest from the defect.", "bonds_and_near_distances_that_change_most_Å_from_+1_to_0": ["O5–O7 1.453 → 2.402", "O1–O7 3.472 → 3.094", "O5–Ga3 2.227 → 1.930", "Ga1–O5 1.963 → 1.818", "O6–O7 2.938 → 3.078", "Ga2–O7 2.092 → 1.959", "O5–Mg1 2.024 → 1.907", "Ga3–O11 1.936 → 2.025", "O1–O8 3.474 → 3.558"], "columns": "atom | place at x = 0, in Å from the defect's middle | move to x = 1, in Å | moments at x = 0 and 1, in μB | Bader charges likewise", "nearest_atoms": ["Mg1 | -0.70 0.00 -1.61 | 0.00 -0.04 0.00 | 0.00 0.00 | 1.75 1.74", "O1 | 1.11 0.00 3.40 | 0.09 -0.01 0.03 | 0.89 0.89 | -0.72 -0.72", "O2 | -1.04 0.01 -3.48 | -0.04 0.01 -0.02 | 0.00 0.00 | -1.45 -1.44", "O3 | -2.18 0.00 -0.39 | 0.01 0.00 0.02 | 0.00 0.00 | -1.41 -1.41", "O4 | 0.12 1.65 -0.78 | -0.01 0.00 -0.01 | 0.00 0.00 | -0.80 -0.79", "O5 | 0.12 -1.65 -0.78 | 0.16 0.04 -0.38 | 0.00 0.18 | -0.79 -1.32", "O6 | 2.20 -0.01 0.23 | -0.01 0.03 -0.02 | 0.00 0.00 | -1.30 -1.30", "O7 | -0.22 -1.62 0.63 | -0.09 0.12 0.54 | 0.00 0.75 | -0.66 -0.80", "O8 | -0.23 1.62 0.63 | 0.00 0.01 -0.01 | 0.00 0.00 | -0.66 -0.66", "O9 | 2.23 0.00 -2.26 | 0.18 0.03 -0.03 | 0.00 0.00 | -1.36 -1.35", "Ga1 | -0.78 -3.15 -1.67 | 0.10 0.09 -0.02 | 0.00 0.00 | 1.96 1.97", "Ga2 | -2.29 -1.48 0.91 | 0.04 -0.01 0.04 | 0.00 0.01 | 2.04 2.04", "Ga3 | 2.34 -1.48 -0.99 | -0.14 0.00 -0.03 | 0.00 0.00 | 2.03 2.04", "O10 | 4.17 1.58 -0.43 | 0.02 0.03 0.00 | 0.00 0.00 | -1.36 -1.36", "O11 | 4.19 -1.60 -0.43 | -0.05 0.01 0.01 | 0.00 0.00 | -1.36 -1.35"]}, "curves_in_HSE06": {"columns": "x | Q in u½Å | the cell's energy in eV above its own minimum, of Mg_Ga–v_Ga(+1) | of Mg_Ga–v_Ga(0). Brackets mark a point that the curve leaves out, as one charge's electrons are changing their state there or before it, and a dash one that wasn't obtained.", "points": ["-0.34 | -1.28 | 2.668 | (5.581)", "-0.27 | -1.01 | 1.450 | (4.366)", "-0.19 | -0.72 | 0.625 | (3.541)", "-0.14 | -0.52 | 0.298 | (3.214)", "0.00 | 0.00 | 0.000 | (2.899)", "0.20 | 0.75 | 0.347 | 2.052", "0.40 | 1.51 | 1.016 | 0.906", "0.60 | 2.26 | 1.503 | 0.322", "0.80 | 3.02 | (1.604) | 0.067", "1.00 | 3.77 | (1.571) | 0.000", "1.28 | 4.82 | (1.713) | 0.101", "1.69 | 6.37 | (2.273) | 0.599", "2.04 | 7.71 | (3.124) | 1.435", "2.38 | 8.98 | – | 2.609"]}, "host_crystal": {"primitive_cell_Å": ["0.0000 3.0398 0.0000", "-1.3888 0.0000 5.6410", "6.1283 -1.5199 0.0022"], "supercell_matrix": [[-2, -2, -1], [-4, 1, 0], [1, -1, -2]], "nearest_image_Å": 12.6, "means_over_directions_in_r²SCAN": {"optical_permittivity": 3.78, "static_permittivity": 11.0, "mean_longitudinal_optical_phonon_meV": 80}, "masses_of_one_band_and_valley_in_HSE06": {"electron": {"density_of_states": 0.27, "harmonic_mean": 0.27}, "hole": {"density_of_states": 3.7, "harmonic_mean": 3.6}}}, "notes_on_the_results": {"notes_with_values_in_HSE06_unless_they_name_another_method": ["The search for starts, in HSE06 or r²SCAN, met a state well under its own lowest Mg_Ga–v_Ga(+1), at this charge or another, in which the host had rearranged further or another defect had formed. That state wasn't taken as a start.", "This Mg_Ga–v_Ga(0) lies 0.37 eV above the lowest that was found at that charge, which lies on site 1 of Ga's 2 kinds (4 O at a mean 1.84 Å in the crystal) and site 2 of Ga's 2 kinds (6 O at a mean 2.00 Å in the crystal) and is no longer the defect as it's named. The level between the two charges' lowest states, which needs a change of site, is at 1.33 eV from the valence band's edge.", "Mg_Ga–v_Ga(0) is never the lowest charge among the forms that keep its name (a negative U), by at least 0.13 eV: +1 and -2 are equal at 1.47 eV from the valence band's edge, though their lowest states and its own aren't all on one kind of site.", "The search for starts, in HSE06 or r²SCAN, met a state well under its own lowest Mg_Ga–v_Ga(0), at this charge or another, in which the host had rearranged further or another defect had formed. That state wasn't taken as a start.", "In the search for starts this pair at 0 lay above its separated parts at every Fermi level, so there it isn't bound, and would last only while they can't move.", "In HSE06 and HISS the carrier changes its orbital on the defect between the minima. The curves keep to one orbital, so barriers beyond that change are less sure.", "In DD-r²SCAN the two states didn't keep one localised orbital and their own minima along the line, so there are no curves.", "In HISS an atom moves by over 0.6 Å, so one straight vibration describes the change only roughly."]}, "run_times": ["HSE06 relaxation and search for lower electronic states in our DFT code, 4 runs (169 atoms): 27 to 56 s each on one H100.", "HSE06 in our DFT code: both charges' relaxations, the points of both curves, and the searches for lower electronic states (169 atoms): 340 s on one H100.", "HSE06 relaxation of the perfect supercell, and band edges in the primitive cell, in our DFT code (170 atoms): 19 s on one H200.", "HSE06 electron–phonon couplings with the band edges in our DFT code (169 atoms): 135 s on one H100.", "DD-r²SCAN in our DFT code: both charges' relaxations, the points of both curves, and the searches for lower electronic states (169 atoms): 514 s on one H100.", "DD-r²SCAN relaxation of the perfect supercell, and band edges in the primitive cell, in our DFT code (170 atoms): 17 s on one H200.", "HISS in our DFT code: both charges' relaxations, the points of both curves, and the searches for lower electronic states (169 atoms): 466 s on one H100.", "HISS relaxation of the perfect supercell, and band edges in the primitive cell, in our DFT code (170 atoms): 51 s on one H200.", "r²SCAN in our DFT code: both charges' relaxations, the points of both curves, and the searches for lower electronic states (169 atoms): 2,260 s on 32 vCPUs (AMD EPYC 9755).", "r²SCAN relaxation of the perfect supercell, and band edges in the primitive cell, in our DFT code (170 atoms): 20 s on 32 vCPUs (AMD EPYC)."]}